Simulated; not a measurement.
{"formula": "LaMnNi2", "space_group": "R-3m", "property": "magnetocrystalline anisotropy and orbital moments", "method": {"name": "r²SCAN with spin–orbit coupling, in the projected form, by second variation, summed by tetrahedra", "program": "dft", "known_error": "On 20 ferromagnetic metals in our tests, given their measured structures and orders, it had the measured easy direction for 16 and the anisotropy constant within a factor of two for 10, but another order can reverse its sign. r²SCAN has no unique form for spins that can tilt. On 60 random magnets with small cells, in the DFT code but with smearing, older PAW data and coarser k-meshes, the spin–orbit part in its multicollinear form, which we trust less, differed from the projected form's by a median of 21%, and had the other sign for 6. In the projected form, second variation came within 10% of self-consistent runs for 56 of the 58 of those that had both."}, "notes": ["The anisotropy is for 0 K, and includes the dipolar energy. We haven't tested the orbital moments against measurements.", "The remaining notes are on the crystal's structure and ground state.", "r²SCAN can give a metal moments that are too large, or that the real one lacks, and can choose the wrong order."], "caution": "The crystal's structure or ground state is in some doubt; see the notes after the results.", "values": {"anisotropy_constant_MJ_per_m3": 0.97, "anisotropy_energy_meV_per_magnetic_atom": 0.45, "easy_axis": "[−0.17 −0.33 1]", "hard_axis": "[0.50 1 0.02]", "direction_is_clear_of_the_k_point_error": true, "orbital_moments_μB": {"spins along [−0.17 −0.33 1]": {"Mn": 0.018, "Ni": 0.005}, "spins along a": {"Mn": 0.005, "Ni": 0.008}}}, "structure": {"cell": {"a": 4.192, "c": 14.534}, "sites": [["La", "3a", 0, 0, 0], ["Mn", "3b", 0, 0, 0.5], ["Ni", "6c", 0, 0, 0.1957]], "relaxed_in": "r²SCAN", "starting_structure": "a calculated one from the Alexandria database"}, "ground_state": {"method": "r²SCAN", "program": "dft", "energy_above_hull_meV_per_atom": 28, "magnetic_order": "antiferromagnetic"}, "notes_on_the_results": {"notes": ["In the calculated order, spins are opposed in 2/3 of the Mn–Mn pairs at 4.19 Å and in 1/3 at 5.42 Å. The real crystal's pattern can be another.", "Spin–orbit coupling is added to the collinear state by second variation. In r²SCAN the spin moments within atomic spheres are Mn ±3.63, Ni ±0.12 μB.", "The easiest direction is [−0.17 −0.33 1]. Spins along a cost 0.45 meV per magnetic atom more, and along [0.50 1 0.02], the hardest, 0.53. The barrier between the first two is K = 0.97 MJ/m³, to within about 0.02 from the k-points and how they are summed. The order has less symmetry than the crystal, and this is for the domain whose spins are reversed by the shortest step along [110] and kept by that along a.", "In meV per magnetic atom, the energy along a less that along [−0.17 −0.33 1] is made of +0.46 from spin–orbit coupling in second variation with smearing, +0.01 from removing the smearing and −0.02 from the dipolar fields between the atoms (without a sample's shape). Half the change in each element's spin–orbit energy is La +0.16, Mn +0.28, Ni +0.02. That splits what two elements cause together equally between them, and would add up to the first part if second order were exact.", "Orbital moments are means over a site's atoms, projected on orthogonalised (Löwdin) atomic orbitals, in second variation, and positive where parallel to the atom's spin.", "The dipolar part is summed over the spin density of the run without spin–orbit coupling. It leaves out each atom's field on itself, taking an atom to be all the points that lie nearest to it. With touching spheres as the atoms, it would be −0.01 meV per magnetic atom, in place of −0.02.", "In its projected form, r²SCAN sees the spin density only along the direction that is being tested, so a tilt of the spins away from that direction has no exchange field.", "The finest k-mesh has 1,920 points. The directions' energies are summed on it by tetrahedra, which have no smearing but converge more slowly with the k-mesh. The density, the spin and orbital moments and the elements' shares have a Gaussian smearing of 0.1 eV. The PAW data and the cutoff, of 528 eV, are the defaults of the DFT code.", "The remaining notes are on the crystal's structure and ground state.", "In its magnetic order, a distortion strains the crystal by up to 0.8% and shifts atoms by up to 0.02 Å, which is averaged out in the structure that is given."]}, "run_times": {"this_property": ["r²SCAN single point (8 atoms, 240 k-points, spin-polarised): 61 s on 4 vCPUs (Intel Xeon).", "NumPy and SciPy, dipolar sum over the spin density: 7 s on 4 vCPUs (Intel Xeon).", "r²SCAN single point with force-theorem magnetic anisotropy, continued from the converged state (8 atoms, 240 k-points, 1,920-point k-mesh for the non-self-consistent bands, spin-polarised): 15 min on 4 vCPUs (Intel Xeon).", "Together these used 66 vCPU-minutes."]}}